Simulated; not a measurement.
{"formula": "Ag2SnBi", "space_group": "Pbcm", "property": "Bader charges", "method": {"name": "r²SCAN+rVV10, with Bader's analysis of the density", "program": "our DFT code", "known_error": "In our tests on over 100 crystals, our DFT code's and VASP's mean charges of an element differed by 0.01 e in the median, and by about 0.3 e at most, in perchlorates, where our DFT code's match a calculation with all the electrons."}, "notes": ["Sites are numbered by element in the order of the structure's list, and are given only where an element's atoms differ by 0.05 e or more.", "A Bader charge is not an oxidation state: in a salt it's usually smaller, and in an alloy it also counts how the atoms share the space.", "Our own script averages the atoms' charges, and gives any maximum of the density on a bond between two like atoms of a non-metal or metalloid to those atoms.", "Electrons between the atoms, as in an electride, count as an atom's unless the density has a maximum there.", "The values leave out spin–orbit coupling."], "values": {"mean_charges_e": {"Ag": -0.25, "Sn": 0.34, "Bi": 0.16}, "charges_of_unlike_sites_e": {"Ag1": -0.29, "Ag2": -0.21}, "mean_basin_volumes_Å3": {"Ag": 20.5, "Sn": 25.2, "Bi": 29.6}}, "structure": {"cell": {"a": 9.049, "b": 7.601, "c": 5.567}, "sites": [["Ag", "4c", 0.1252, 0.25, 0], ["Ag", "4c", 0.6522, 0.25, 0], ["Sn", "4d", 0.1103, 0.5813, 0.25], ["Bi", "4d", 0.385, 0.0944, 0.25]], "relaxed_in": "r²SCAN+rVV10", "starting_structure": "a calculated one from the Alexandria database"}, "ground_state": {"method": "r²SCAN+rVV10", "program": "our DFT code", "energy_above_hull_meV_per_atom": 97, "magnetic_order": "none"}, "run_times": {"this_property": ["Our DFT code, r²SCAN+rVV10 single point with Bader charges (16 atoms, 250 k-points): 49 s on 16 vCPUs (Intel Xeon)."]}}